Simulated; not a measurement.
{"formula": "CsPu(PO4)2", "space_group": "P-3", "property": "electric field gradients and quadrupole couplings", "method": {"name": "r²SCAN+U (U = 1 eV on Pu)", "program": "dft", "known_error": "In our tests on 74 crystals, none a known magnet or with a U, 83 quadrupole couplings lay typically 10% from the measured ones, but small ones can be far off, and in four salts with nearly degenerate d orbitals Fe's Mössbauer splittings were mostly 1.6 to 3 times too large."}, "notes": ["The gradients are for atoms at rest. Vzz is the tensor's principal value of largest size. A coupling is the size of eQVzz/h, for the isotope's tabulated quadrupole moment Q (Stone, IAEA, INDC(NDS)-0833, 2021). A site's number counts its element's sites in the structure's order.", "Spin–orbit coupling is left out, which can move the gradients at and beside Pu. In our tests it moved some heavy elements' by next to nothing, and Bi's in Bi₂Se₃ by over half.", "The gradients are those of the magnetic state, whose order, uneven filling of the orbitals or slight distortion can give a site a gradient or an asymmetry that the structure's symmetry forbids. Where it makes a site's atoms differ, the largest is given. An NQR line leaves out the hyperfine field of that order, which would split it.", "The remaining notes are on the crystal's structure and ground state.", "r²SCAN+U can choose the wrong magnetic order, or give one to a crystal that really has none."], "caution": "The crystal's structure or ground state is in some doubt; see the notes after the results.", "structure": {"cell": {"a": 5.116, "c": 9.22}, "sites": [["Cs", "1a", 0, 0, 0], ["Pu", "1b", 0, 0, 0.5], ["P", "2d", "1/3", "2/3", 0.2954], ["O", "2d", "1/3", "2/3", 0.1346], ["O", "6g", 0.0742, 0.3652, 0.3599]], "relaxed_in": "r²SCAN+U (U = 1 eV on Pu)", "starting_structure": "a calculated one from the Alexandria database"}, "values": {"sites": {"Cs": {"Vzz_1e21_V_per_m2": 8.45, "asymmetry": 0.0, "isotope": "133Cs", "quadrupole_coupling_size_MHz": 0.701, "highest_NQR_line_MHz": 0.15}, "Pu": {"Vzz_1e21_V_per_m2": null}, "P": {"Vzz_1e21_V_per_m2": -4.87, "asymmetry": 0.0}, "O1": {"Vzz_1e21_V_per_m2": 6.98, "asymmetry": 0.0, "Vzz_axis": "along c (towards a neighbouring P)", "isotope": "17O", "quadrupole_coupling_size_MHz": 4.32, "highest_NQR_line_MHz": 1.3}, "O2": {"Vzz_1e21_V_per_m2": 8.93, "asymmetry": 0.32, "Vzz_axis": "at 12° to its shortest bond (to P)", "isotope": "17O", "quadrupole_coupling_size_MHz": 5.53, "highest_NQR_line_MHz": 1.63}}}, "ground_state": {"method": "r²SCAN+U", "program": "dft", "energy_above_hull_meV_per_atom": 45, "magnetic_order": "ferromagnetic", "kind_of_order_is_decided_in_this_method": false}, "notes_on_the_results": {"notes": ["In 10²¹ V/m², Vzz comes out as −23.2 (asymmetry 0.00) at Pu. That isn't given as a value, since the f shell may be partly filled, and this calculation can't be relied on for which of its orbitals are filled.", "By Löwdin's projections, O1's p orbital along the axis of Vzz holds 1.56 electrons, and the two across it 1.73 each on average; O2's p orbital along the axis of Vzz holds 1.50 electrons, and the two across it 1.72 each on average. These counts move charge from anions to cations, so they compare only between sites with like neighbours, and to about 0.03 electron. In our tests such counts followed large changes of a gradient, but not always those of about 10%.", "The remaining notes are on the crystal's structure and ground state.", "The ground state's moments on plutonium are the spins alone, without the orbital moments that spin–orbit coupling brings. The real moments on plutonium, and their order, may be quite different, or they may vanish.", "The magnetic order is undecided, since the lowest states are too close to rank with confidence.", "The gap depends on the order: in r²SCAN+U and on the same k-points, another state, with opposed spins and no net moment, has a gap that is 0.06 eV wider.", "The electrons with a U may settle in several states, and this is the lowest that a search found in this cell."]}, "run_times": {"this_property": ["r²SCAN+U single point with electric field gradients (12 atoms, 256 k-points, spin-polarised): 15 s on 16 vCPUs (AMD EPYC).", "r²SCAN+U single point (12 atoms, 256 k-points, spin-polarised): 17 s on 16 vCPUs (AMD EPYC).", "Together these used 8.5 vCPU-minutes."]}}